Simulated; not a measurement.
{"formula": "TiPd8Al2", "space_group": "Immm", "property": "orbital make-up of the electronic states", "method": {"name": "r²SCAN, with Löwdin's projections of the states", "program": "our DFT code", "known_error": "In our tests on 61 crystals, our DFT code and VASP agreed within 0.05 eV on a centre and 1 point on a share nine times in ten, but another choice of orbitals often changes a share by 10 to 60% of itself, and typically moves a centre by 0.1 eV, or by 0.3 for an early metal's d and 0.7 for a metal's p."}, "notes": ["Our DFT code projects the states on free atoms' orbitals, made orthogonal by Löwdin's method, and our own script averages over energy, so counts and shares are approximate.", "A shell's centre is the mean energy of the middle 80% of its filled states, over all its element's atoms, and its marks are the means around their 10% and 90% points. Its count includes its share of the bonds, so a formally empty shell has one too.", "Energies are from the Fermi level, and states are counted down to −12 eV, or −17 for Ti 3d and Al 3p. A shell may have gaps between its marks, so its centre is a mean and needn't be a level. Weight in a distant band can pull a mark far out, and the centre too.", "Densities of states are of both spins, and are converged to about 5%, except beside narrow peaks and in dips. Those at the Fermi level are averaged over about 0.1 eV, so beside a steep edge they take in its tail.", "The rest of the states lies in shells that aren't named, such as most elements' outer s, or in no orbital, as between the atoms. Most metals' empty p shells aren't projected on, so their neighbours' counts and shares take in part of that weight."], "structure": {"cell": {"a": 3.992, "b": 6.875, "c": 11.993}, "sites": [["Ti", "2a", 0, 0, 0], ["Pd", "4h", 0, 0.1984, 0.5], ["Pd", "4j", 0.5, 0, 0.1446], ["Pd", "8l", 0, 0.2785, 0.163], ["Al", "4i", 0, 0, 0.3116]], "relaxed_in": "r²SCAN", "starting_structure": "a calculated one from the Alexandria database"}, "values": {"filled_shells": {"Ti 3d": {"electrons_per_atom": 2.6, "centre_eV": -2.56, "lower_mark_eV": -4.9, "upper_mark_eV": -0.3}, "Pd 4d": {"electrons_per_atom": 9.3, "centre_eV": -3.1, "lower_mark_eV": -5.0, "upper_mark_eV": -1.3}, "Al 3p": {"electrons_per_atom": 2.1, "centre_eV": -3.66, "lower_mark_eV": -5.8, "upper_mark_eV": -0.7}}, "states_at_the_fermi_level_per_eV_per_atom": 0.42, "mean_states_per_eV_per_atom_in_ranges_from_the_fermi_level": {"−1.5 to 0 eV": 0.79, "−0.3 to 0 eV": 0.39, "0 to 0.3 eV": 0.37, "0 to 1.5 eV": 0.52}, "shares_at_the_fermi_level_percent": {"Pd 4d": 37, "Ti 3d": 23, "Al 3p": 16, "the rest": 24}, "states_at_the_fermi_level_per_eV_per_atom_of_its_element": {"Ti 3d": 1.06, "Pd 4d": 0.21, "Al 3p": 0.36}}, "ground_state": {"method": "r²SCAN", "program": "our DFT code", "energy_above_hull_meV_per_atom": 44, "magnetic_order": "none"}, "notes_on_the_results": {"notes": ["Within 1.5 eV of the Fermi level the density of states, per eV and atom and averaged over about 0.1 eV, is highest (1.45) at the lower end of that range. Within 1.5 eV of the Fermi level it is lowest (0.32) at +0.65 eV."]}, "run_times": {"this_property": ["Our DFT code, r²SCAN single point with density of states (11 atoms, 9×9×9 k-mesh, 17×17×17 k-mesh for the density of states): 80 s on 16 vCPUs (Intel Xeon)."]}}